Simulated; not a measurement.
{"formula": "KInSe2", "space_group": "C2/c", "property": "relaxed structure and ground state", "method": {"name": "AM05", "program": "VASP 6.6.1", "in_general": "The crystal is relaxed with density functional theory in VASP, a plane-wave PAW code, using AM05, a GGA functional, with spin. DFT starts from a learned potential's guess (PET-MAD or PET-OMat) where that lies near the starting structure, and from the starting structure too where the guess goes far. A few collinear magnetic orders are tried wherever a moment survives, and the relaxation keeps the starting symmetry unless such an order lowers it. All this is at 0 K, for perfectly ordered crystals, without zero-point energy, spin–orbit coupling, a Hubbard U or long-range dispersion forces. VASP gives the energies, forces and stresses, and our own optimiser moves the atoms and the cell, with the stress corrected for the finite cutoff."}, "structure": {"cell": {"a": 11.542, "b": 11.548, "c": 15.837, "beta": 100.42}, "sites": [["K", "8f", 0.0332, 0.1856, 0.3873], ["K", "8f", 0.2177, 0.4374, 0.1204], ["In", "8f", 0.101, 0.1888, 0.6571], ["In", "8f", 0.1472, 0.4371, 0.8424], ["Se", "4e", 0, 0.4236, 0.25], ["Se", "4e", 0, 0.9499, 0.25], ["Se", "8f", 0.0485, 0.3135, 0.9451], ["Se", "8f", 0.2008, 0.0615, 0.556], ["Se", "8f", 0.2368, 0.1871, 0.2503]], "relaxed_in": "AM05", "starting_structure": "a measured one from the Crystallography Open Database", "before_relaxation": {"space_group": "C2/c", "cell": {"a": 11.414, "b": 11.41, "c": 15.586, "beta": 100.6}, "sites": [["K", "8f", 0.0329, 0.1867, 0.3866], ["K", "8f", 0.2174, 0.4385, 0.1175], ["In", "8f", 0.1005, 0.1884, 0.656], ["In", "8f", 0.1477, 0.4368, 0.8438], ["Se", "4e", 0, 0.425, 0.25], ["Se", "4e", 0, 0.9499, 0.25], ["Se", "8f", 0.0493, 0.3126, 0.9466], ["Se", "8f", 0.2007, 0.0619, 0.5547], ["Se", "8f", 0.2372, 0.1881, 0.2497]]}}, "values": {"volume_Å3_per_atom": 32.44, "density_g_per_cm3": 3.99, "formation_energy_eV_per_atom": -0.893, "band_gap_eV": 1.58, "least_direct_gap_eV": 1.59, "magnetic_order": "none"}, "measured": ["Measured at an unlisted temperature: a = 11.414 Å, b = 11.410 Å, c = 15.586 Å and β = 100.60° (Hua Hsueh Hsueh Pao 58, 1005, 2000; COD 1526917). The relaxed volume is 4.0% larger. In the measured cell, the relaxed fractional coordinates put every atom within 0.05 Å of its measured place."], "notes_on_the_results": {"notes": ["Relaxed KInSe₂: space group C2/c, 32 atoms in the primitive cell, 32.44 Å³ per atom, 3.99 g/cm³", "Neighbours: K1 has 6 Se at 3.32 to 3.48 Å [2 more Se at 4.14 to 4.21 Å]. K2 has 6 Se at 3.41 to 3.53 Å [distorted KSe₆ trigonal prism; 2 more Se at 4.20 to 4.21 Å]. In1 and In2 have 4 Se at 2.58 to 2.59 Å [InSe₄ tetrahedron, angles 104 to 113°]. Se1, Se2 and Se5 have 2 In at 2.59 Å (103 to 104° apart) and 4 K at 3.46 to 3.53 Å. Se3 and Se4 have 2 In at 2.58 to 2.59 Å (104 to 105° apart) and 2 K at 3.32 to 3.42 Å.", "Formation energy: −0.893 eV per atom, from bcc K (space group Im-3m), tetragonal In (space group I4/mmm) and trigonal Se (space group P3_121).", "Magnetism: no moments survive from a start with parallel spins.", "Band gap (AM05): 1.58 eV, indirect, from a point near k = (0.17, 0.17, −0.12) to Γ. At their nearest, the two edges' k-points lie 0.13 Å⁻¹ apart. The least direct gap is 1.59 eV, at Γ. Here k is in the reciprocal axes of the conventional cell."]}, "run_times": {"this_calculation": ["The learned potential PET-MAD, first guess at the structure, which DFT may not use (32 atoms): 15 s on 4 vCPUs (AMD EPYC).", "VASP, AM05 single point, 2 runs (32 atoms): 2.2 min (9 k-points, spin-polarised, light settings) and 6.7 min (24 k-points) on 32 vCPUs.", "The learned potential PET-OMat, finite-difference Hessian to precondition DFT's relaxation (32 atoms): 13 s on 4 vCPUs (AMD EPYC).", "VASP, AM05 relaxation (32 atoms, 9 k-points, 4 steps): 11 min on 32 vCPUs (Intel Xeon).", "VASP, AM05 single point with band energies (32 atoms, 12 k-points, bands at 71 k-points): 28 min on 32 vCPUs (AMD EPYC).", "Together these used 26 vCPU-hours."]}}